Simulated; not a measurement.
{"film": "amorphous Na₂Si₂O₅", "guest": "Na", "method": "Plane-wave PAW DFT in our DFT code, at Γ, in fixed periodic cells with one added atom of the guest. Many starts were proposed by a learned potential, and r²SCAN found every structure here, with a cutoff of 330 eV, coarse grids and a held total spin. Energies are single points at those structures, with a free spin and the program's search for lower electronic states, in r²SCAN, r²SCAN+rVV10 and PBEsol at 570 eV, and in HSE06 and DD-PBE0 at 510 eV. (The cutoffs are smooth, and the program's warnings quote their upper ends, 10% higher.) Another method may prefer another site, spin or path than r²SCAN's. DD-PBE0 is PBE0 with 1/ε∞ of exact exchange, here 0.44. A full shell with a wide gap was tested for a magnetic state only in r²SCAN. There is no spin–orbit coupling, and no thermal or zero-point term. A cell's highest filled and lowest empty Kohn–Sham levels are given where they lie at the guest, shifted for its images, which can put them outside the gap.", "cells": "The film is modelled by 6 periodic cells, with no surface, which were chosen from 8 for a low energy, a wide gap and few dangling bonds. First the learned potential PET-MAD-S 1.6 quenched them from the melt at a median rate of about 70 K/ps, with springs to keep hot anions from pairing. r²SCAN, in an earlier build of our DFT code, then aged each by keeping whichever of over 100 local disturbances lowered it, and r²SCAN+rVV10 relaxed it to zero stress. This record uses 2 of them.", "check_against_measurements": "We found no measured energy of solution or charge level to check these against. Ten ions' bonds in silica, two silicate glasses and As₂Se₃ were a mean of 3.7% from those in X-ray absorption, and mostly too long, which missed our mark of 3%. The measured ions have compensating charges nearby, which these lack, and six are in a glass of another composition.", "known_errors": "Cells scatter by a median 0.14 eV, and in 10 trials another seed's first search moved the stablest energy by a mean of 0.15 eV (each about 6% of a typical one), and at worst by 0.65 eV. In cells four times as large, 9 energies at charge +1 moved by a mean of 0.02 eV (about 1%), 16 at +2 by 0.10 eV (2%), and 10 at higher charges by 0.25 eV (5%), and at worst by 0.53 eV. About a tenth of charged sites have a potential that is centred away from the guest, and can be further off. VASP's r²SCAN, at the same structures, differed from 21 energies of solution by a mean of 0.04 eV (1.5%). A search twice as hard found a site over 0.1 eV lower for 16 of 81 charges, and ended that much higher for 3. Real films have rarer and deeper sites, and other defects, than a few small cells do, and their density may differ.", "film_alone": {"atoms_in_a_cell": {"Na": 24, "O": 60, "Si": 24}, "density_g_per_cm3": 2.49, "r²SCAN_permittivity_at_Γ_as_a_median_of_three_cells": {"static": 5.92, "optical": 2.27}, "gap_at_Γ_eV": {"r²SCAN": 4.28, "r²SCAN+rVV10": 4.16, "PBEsol": 3.69, "HSE06": 5.36, "DD-PBE0": 8.0}}, "definitions": "An energy of solution is that of moving one atom from its own crystal (bcc Na, relaxed in each semilocal method on a dense mesh), or from the vacuum, to the lowest site found in a cell. Any electrons go to or from the middle of that method's gap. A real contact sets another Fermi level, and each eV higher adds the charge × 1 eV, so a negative energy needn't mean that the metal dissolves. A charge is the whole cell's, and needn't be the guest's oxidation state. Its images are corrected by Kumagai and Oba's scheme. Charges from 0 to +1 were tried. A learned potential relaxed over 100 starts in a cell, in its voids and its bonds, and at each charge r²SCAN relaxed the lowest few and some others. The guest replaces no atom, so a slow reaction with the film could end lower. A charge has values only if r²SCAN leaves no loose electron, hole or spin in the film in at least half of the cells, though the film's own bonds may take up or give a pair of electrons. A level under 0 or over the gap lies in a band. Two of the film's atoms count as bonded up to 0.33 Å over their covalent radii's sum, unless both are Si, Ge, B or P and they share two or more N, O or C neighbours. A bond is listed as broken or made only if their distance also changes by over 0.5 Å, and a metal's contacts with metals, Si or Ge aren't listed.", "stablest_charge_at_mid-gap": {"r²SCAN": "+1", "r²SCAN+rVV10": "+1", "PBEsol": "+1", "HSE06": "+1", "DD-PBE0": "+1"}, "its_mean_energy_of_solution_eV": {"from_its_crystal": {"r²SCAN": -1.41, "r²SCAN+rVV10": -1.56, "PBEsol": -1.28}, "from_the_free_atom": {"r²SCAN": -2.49, "r²SCAN+rVV10": -2.69, "PBEsol": -2.43, "HSE06": -2.54, "DD-PBE0": -2.85}}, "references'_moments_μB": {"the_free_atom": 1.0}, "methods_agree_on": {"the_sign_from_its_crystal": true, "the_sign_from_the_free_atom": true}, "by_charge": {"+1": {"mean_from_its_crystal_eV": {"r²SCAN": -1.41, "r²SCAN+rVV10": -1.56, "PBEsol": -1.28}, "mean_from_the_free_atom_eV": {"r²SCAN": -2.49, "r²SCAN+rVV10": -2.69, "PBEsol": -2.43, "HSE06": -2.54, "DD-PBE0": -2.85}, "r²SCAN_lowest_sites": {"cell 1": {"from_its_crystal_eV": -1.56, "charge_correction_in_that_eV": 0.28, "film's_bonds_changed": {"broken": {"Na–O": 16, "Si–O": 1}, "made": {"Na–O": 16, "Si–O": 1}}, "neighbours_Å": "O 2.37, O 2.41, O 2.42, O 2.54, O 2.60, Na 3.00", "guest's_Bader_charge_e": 0.9, "cell's_moment_μB": 0, "atoms_within_3.6_Å_of_the_guest_xyz": "O 2.15 -0.99 0.11; O 1.27 1.67 1.18; O -2.35 -0.27 -0.51; O 0.91 0.00 -2.37; O 0.05 -2.60 -0.02; Na -1.08 -0.88 -2.65; Si 1.72 -2.47 -0.03; Na 2.91 0.71 -1.12; O -0.01 0.46 3.21; Si 0.63 1.45 -2.93; Si 0.83 1.79 2.69"}, "cell 2": {"from_its_crystal_eV": -1.26, "charge_correction_in_that_eV": 0.25, "film's_bonds_changed": {"broken": {"Na–O": 8}, "made": {"Na–O": 7}}, "neighbours_Å": "O 2.29, O 2.54, O 2.57, Na 3.41", "guest's_Bader_charge_e": 0.91, "cell's_moment_μB": 0, "atoms_within_3.6_Å_of_the_guest_xyz": "O 0.80 0.70 -2.03; O 2.23 0.06 1.20; O -1.49 1.22 1.70; O 2.21 -2.04 -0.21; O -1.41 -2.67 0.19; Na 0.12 0.34 3.25; Na 0.25 2.80 -1.91; Na -2.11 0.17 -2.67; Si 2.93 -1.42 1.11; Na 3.03 0.93 -1.52"}}}}, "charges_with_no_value": {"0": "In r²SCAN an electron lies in the film, away from the guest, in most or all of the cells."}, "run_times": ["the guest's starting places, by geometry alone, 2 runs: 16 s each on 4 vCPUs (Intel Xeon).", "relaxations with a learned potential, and not DFT, 8 runs (109 atoms): 7 to 39 s each on one shared H100.", "relaxations at each charge, in r²SCAN at the searches' cutoff, in our DFT code, 2 runs (109 atoms): 285 to 437 s each on 8 vCPUs (AMD EPYC).", "single points in r²SCAN, then r²SCAN+rVV10, then PBEsol, with the search for lower states, in our DFT code, 4 runs (108 to 109 atoms): 43 to 191 s each on 8 vCPUs (AMD EPYC, Intel Xeon).", "single points in HSE06, then DD-PBE0, with the search for lower states, in our DFT code, 2 runs (108 atoms): 13 to 14 s each on one H200.", "relaxations at each charge, in r²SCAN at the searches' cutoff, in our DFT code: 4 s on 4 vCPUs (Intel Xeon).", "single points in HSE06, then DD-PBE0, with the search for lower states, in our DFT code (109 atoms): 15 s on one H100.", "relaxations of the film with the guest taken out, in r²SCAN at the searches' cutoff, in our DFT code, 2 runs (108 atoms): 110 to 164 s each on 4 vCPUs (AMD EPYC, Intel Xeon).", "single points in r²SCAN, with the search for lower states, in our DFT code, 2 runs (108 atoms): 43 to 55 s each on 8 vCPUs (AMD EPYC, Intel Xeon).", "single points in HSE06, then DD-PBE0, with the search for lower states, in our DFT code (109 atoms): 144 s on 16 vCPUs (AMD EPYC).", "the free atom in r²SCAN, in our DFT code (1 atoms): 24 s on 8 vCPUs (AMD EPYC).", "the free atom in r²SCAN+rVV10, in our DFT code (1 atoms): 30 s on 8 vCPUs (AMD EPYC).", "the free atom in PBEsol, in our DFT code (1 atoms): 10 s on 8 vCPUs (AMD EPYC).", "the free atom in HSE06, in our DFT code (1 atoms): 23 s on 8 vCPUs (AMD EPYC).", "the free atom in DD-PBE0, in our DFT code (1 atoms): 33 s on 8 vCPUs (AMD EPYC).", "the guest's own crystal, relaxed in r²SCAN, in our DFT code (1 atoms): 10 s on 8 vCPUs (AMD EPYC).", "the guest's own crystal, relaxed in r²SCAN+rVV10, in our DFT code (1 atoms): 10 s on 8 vCPUs (AMD EPYC).", "the guest's own crystal, relaxed in PBEsol, in our DFT code (1 atoms): 8 s on 8 vCPUs (AMD EPYC)."]}